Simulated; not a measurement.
{"formula": "LuN", "space_group": "Fm-3m", "property": "relaxed structure and ground state", "method": {"name": "PBEsol", "program": "dft", "in_general": "The crystal is relaxed with density functional theory in a plane-wave PAW code, using PBEsol, a GGA functional, with spin. DFT starts from a learned potential's guess (PET-MAD or PET-OMat) where that lies near the starting structure, and from the starting structure too where the guess goes far. A few collinear magnetic orders are tried wherever a moment survives, and the relaxation keeps the starting symmetry unless such an order lowers it. All this is at 0 K, for perfectly ordered crystals, without zero-point energy, spin–orbit coupling, a Hubbard U or long-range dispersion forces."}, "values": {"volume_Å3_per_atom": 12.99, "density_g_per_cm3": 12.08, "formation_energy_eV_per_atom": -1.935, "band_gap_eV": 0.0, "magnetic_order": "none"}, "structure": {"cell": {"a": 4.702}, "sites": [["Lu", "4a", 0, 0, 0], ["N", "4b", 0.5, 0.5, 0.5]], "relaxed_in": "PBEsol", "starting_structure": "a measured one from the Crystallography Open Database", "before_relaxation": {"space_group": "Fm-3m", "cell": {"a": 4.766}, "sites": [["Lu", "4a", 0, 0, 0], ["N", "4b", 0.5, 0.5, 0.5]]}}, "measured": ["Measured at an unlisted temperature: a = 4.766 Å (Wyckoff, Crystal Structures, volume 1, 1963; COD 9008670). The relaxed volume is 4.0% smaller."], "notes_on_the_results": {"notes": ["Relaxed LuN: space group Fm-3m, 2 atoms in the primitive cell, 12.99 Å³ per atom, 12.08 g/cm³", "Neighbours: Lu has 6 N at 2.35 Å and 12 Lu at 3.32 Å [LuN₆ octahedron]. N has 6 Lu at 2.35 Å.", "Formation energy: −1.935 eV per atom, from hcp Lu (space group P6_3/mmc) and N₂ molecules.", "Magnetism: no moments. No lower state came from starting with parallel spins.", "Band gap (PBEsol): none, as the valence and conduction bands overlap, by at least 0.34 eV. The density of states at the Fermi level, averaged over about 0.1 eV, is 0.04 per eV per atom."]}, "run_times": {"this_calculation": ["PBEsol single point, 4 runs (2 atoms): from 3 s (7×7×7 k-mesh, spin-polarised) to 4 s (13×13×13 k-mesh, spin-polarised, light settings) on 4 vCPUs (Intel Xeon), summing to 15 s.", "PBEsol relaxation, 2 runs (2 atoms, 4 steps): 5 s (15×15×15 k-mesh) and 6 s (20×20×20 k-mesh) on 4 vCPUs (Intel Xeon).", "PBEsol single point with band energies, 3 runs (2 atoms, 12×12×12 k-mesh): from 4 s (bands at 256 k-points) to 6 s (bands at 11 k-points) on 4 vCPUs (Intel Xeon), summing to 15 s.", "Together these used 2.7 vCPU-minutes."]}}